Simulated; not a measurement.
{"formula": "C6H4N4O3Zn", "space_group": "P2_1/c", "property": "electric field gradients and quadrupole couplings", "method": {"name": "r²SCAN+rVV10", "program": "dft", "known_error": "In our tests on 74 crystals, 83 quadrupole couplings of various elements lay typically 10% from the measured ones, and within 25% four times in five, though small ones can be far off."}, "notes": ["The gradients are for atoms at rest. Vzz is the tensor's principal value of largest size. A coupling is the size of eQVzz/h, for the isotope's tabulated quadrupole moment Q (Stone, IAEA, INDC(NDS)-0833, 2021). A site's number counts its element's sites in the structure's order.", "Our tests had no ²H, and no ¹⁴N in a molecule. Where water or a CH₃, NH₃ or NH₄ group turns, a measured coupling is an average, and can be far smaller.", "The remaining notes are on the crystal's structure and ground state.", "r²SCAN makes azides too stable beside N₂. So an azide can seem stable though the real one would release energy by giving off N₂.", "The gap in r²SCAN+rVV10 is typically 20 to 30% too narrow, by our tests."], "caution": "Some of these results are doubtful; see the notes after them.", "values": {"sites": {"Zn": {"Vzz_1e21_V_per_m2": 1.84, "asymmetry": 0.38, "isotope": "67Zn", "quadrupole_coupling_size_MHz": 5.42, "highest_NQR_line_MHz": 1.58}, "C1": {"Vzz_1e21_V_per_m2": 3.46, "asymmetry": 0.27}, "C2": {"Vzz_1e21_V_per_m2": -3.2, "asymmetry": 0.31}, "C3": {"Vzz_1e21_V_per_m2": 2.54, "asymmetry": 0.35}, "C4": {"Vzz_1e21_V_per_m2": 3.89, "asymmetry": 0.14}, "C5": {"Vzz_1e21_V_per_m2": -3.25, "asymmetry": 0.28}, "C6": {"Vzz_1e21_V_per_m2": 3.32, "asymmetry": 0.21}, "O1": {"Vzz_1e21_V_per_m2": -11.2, "asymmetry": 0.85, "isotope": "17O", "quadrupole_coupling_size_MHz": 6.91, "highest_NQR_line_MHz": 1.87}, "O2": {"Vzz_1e21_V_per_m2": -12.8, "asymmetry": 0.62, "isotope": "17O", "quadrupole_coupling_size_MHz": 7.92, "highest_NQR_line_MHz": 2.23}, "O3": {"Vzz_1e21_V_per_m2": 26.6, "asymmetry": 0.34, "isotope": "17O", "quadrupole_coupling_size_MHz": 16.5, "highest_NQR_line_MHz": 4.84}, "N1": {"Vzz_1e21_V_per_m2": 7.6, "asymmetry": 0.27, "Vzz_axis": "towards a neighbouring N", "isotope": "14N", "quadrupole_coupling_size_MHz": 3.75, "highest_NQR_line_MHz": 3.07}, "N2": {"Vzz_1e21_V_per_m2": -0.97, "asymmetry": 0.28, "Vzz_axis": "towards a neighbouring N", "isotope": "14N", "quadrupole_coupling_size_MHz": 0.479, "highest_NQR_line_MHz": 0.393}, "N3": {"Vzz_1e21_V_per_m2": 4.83, "asymmetry": 0.24, "Vzz_axis": "towards a neighbouring O", "isotope": "14N", "quadrupole_coupling_size_MHz": 2.39, "highest_NQR_line_MHz": 1.93}, "N4": {"Vzz_1e21_V_per_m2": -1.88, "asymmetry": 0.88, "Vzz_axis": "at 89° to its shortest bond (to N)", "isotope": "14N", "quadrupole_coupling_size_MHz": 0.931, "highest_NQR_line_MHz": 0.904}, "H1": {"Vzz_1e21_V_per_m2": 2.7, "asymmetry": 0.07, "isotope": "2H", "quadrupole_coupling_size_MHz": 0.187, "highest_NQR_line_MHz": 0.144}, "H2": {"Vzz_1e21_V_per_m2": 2.8, "asymmetry": 0.03, "isotope": "2H", "quadrupole_coupling_size_MHz": 0.193, "highest_NQR_line_MHz": 0.146}, "H3": {"Vzz_1e21_V_per_m2": 2.78, "asymmetry": 0.06, "isotope": "2H", "quadrupole_coupling_size_MHz": 0.192, "highest_NQR_line_MHz": 0.147}, "H4": {"Vzz_1e21_V_per_m2": 2.84, "asymmetry": 0.05, "isotope": "2H", "quadrupole_coupling_size_MHz": 0.196, "highest_NQR_line_MHz": 0.15}}}, "structure": {"cell": {"a": 8.023, "b": 6.039, "c": 15.501, "beta": 99.05}, "sites": [["Zn", "4e", 0.0827, 0.0982, 0.2287], ["C", "4e", 0.1175, 0.6396, 0.9123], ["C", "4e", 0.1983, 0.7058, 0.5627], ["C", "4e", 0.2103, 0.6235, 0.0042], ["C", "4e", 0.3161, 0.0552, 0.5295], ["C", "4e", 0.397, 0.6174, 0.1684], ["C", "4e", 0.41, 0.0563, 0.6126], ["O", "4e", 0.0068, 0.7109, 0.3964], ["O", "4e", 0.1616, 0.5051, 0.8585], ["O", "4e", 0.2884, 0.5469, 0.699], ["N", "4e", 0.1285, 0.0899, 0.7757], ["N", "4e", 0.2472, 0.0575, 0.8327], ["N", "4e", 0.291, 0.7124, 0.6431], ["N", "4e", 0.3609, 0.022, 0.8852], ["H", "4e", 0.1207, 0.56, 0.5482], ["H", "4e", 0.3265, 0.1884, 0.484], ["H", "4e", 0.4689, 0.63, 0.2333], ["H", "4e", 0.4964, 0.1898, 0.634]], "relaxed_in": "r²SCAN+rVV10", "starting_structure": "a measured one from the Crystallography Open Database"}, "ground_state": {"method": "r²SCAN+rVV10", "program": "dft", "energy_above_hull_meV_per_atom": 365, "magnetic_order": "none"}, "notes_on_the_results": {"notes": ["By Löwdin's projections, N1's p orbital along the axis of Vzz holds 1.16 electrons, and the two across it 1.50 each on average; N3's p orbital along the axis of Vzz holds 1.02 electrons, and the two across it 1.27 each on average; N4's p orbital along the axis of Vzz holds 1.25 electrons, and the two across it 1.19 each on average. These counts move charge from anions to cations, so they compare only between sites with like neighbours, and to about 0.03 electron. In our tests such counts followed large changes of a gradient, but not always those of about 10%.", "Where the asymmetry is near 1, Vzz's sign and axis say little."]}, "run_times": {"this_property": ["r²SCAN+rVV10 single point with electric field gradients (72 atoms, 48 k-points): 37 s on 16 vCPUs (AMD EPYC).", "r²SCAN+rVV10 single point (72 atoms, 48 k-points): 49 s on 16 vCPUs (AMD EPYC).", "Together these used 23 vCPU-minutes."]}}